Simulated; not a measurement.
{"material": "amorphous SiO₂/largely crystalline HfO₂ with an oxide layer of 75% Be and 25% Ti", "family": "dipole layers between amorphous silica and largely crystalline hafnia", "design": {"dopant": "Ti", "codopant": "Be", "share": 75}, "added_cations_1e14_per_cm2": {"Be": 5.44, "Ti": 1.81}, "method": "Learned potentials made this structure. NEP89 quenched the two films, and PET-MAD relaxed them, and then, with every mass set to 25 u, melted the middle of the stack at 5000 K, held it at 3200 K for 4.5 ps, cooled it to 1400 K in 9 ps and then to 100 K, and relaxed it. r²SCAN at 500 eV (PAW, Γ point, dipole correction) then relaxed it for up to 12 steps, towards 0.12 eV/Å. Atoms tagged 0 stayed where the potentials put them, and those tagged 2 moved as one body. The undoped stacks' and crystalline oxides' values were calculated beforehand in the DFT code, with the same PAW files. A threshold shift is the vacuum step of a blank, which is the same stack with a layer of HfO₂, less this stack's.", "check_against_measurements": "This method missed its check: for six elements, differences between mean shifts were 0.32 V off, where 0.25 was allowed and predicting no change gives 0.44. That supports a large change's direction, and not its size. The other quantities are unchecked. No measured shift was compared for Be. Measured with Ti alone, in other stacks: about +0.25 V for 1 nm of its oxide (Maeng et al., Applied Physics Letters 96, 082905, 2010).", "limits": "There is no silicon channel, gate metal or fixed charge, and the layer was put at the interface by hand. The potentials have no explicit long-range electrostatics. PET-MAD's energies favour large dipoles more than r²SCAN's do, so it probably exaggerates differences between layers. The slab's free faces can set its gap. The melt's height is fixed by an assumed volume for each oxide, which the added thickness mostly repeats.", "note": "This is one small glass. Its step scatters from glass to glass by 0.6 to 1.2 V, depending on the layer, so only the mean of many is a prediction. A state's shares are as the DFT code divides it among the atoms, and another division would give other shares.", "zero_of_the_shifts": "The blank only adds HfO₂ to HfO₂, which should shift nothing, yet its vacuum step lies 0.26 ± 0.05 V from that of the stack with no layer, for an unknown cause. So the zero of these shifts is unsure by about that much, and those from the blank were mostly more negative than the measured ones.", "threshold_shift_of_all_cells_V": {"mean": 0.125, "standard_error": 0.074, "cells": 128, "mean_from_the_stack_with_no_layer": 0.389}, "r2SCAN": {"vacuum_step_hafnia_less_silica_eV": -2.59, "slab_gap_eV": 3.349, "highest_filled_state_shares": {"O": 0.94, "Si": 0.03, "Hf": 0.0, "Be": 0.02, "Ti": 0.01}, "lowest_empty_state_shares": {"O": 0.21, "Si": 0.01, "Hf": 0.02, "Be": 0.01, "Ti": 0.76}, "threshold_shift_V": 0.9, "largest_force_left_eV_per_angstrom": 1.479, "dopants": {"Be": {"effective_coordination_number": 2.8, "oxygen_bond_angstrom": 1.553, "share_of_its_oxygens_on_Si": 0.47, "share_of_its_oxygens_on_Hf": 0.4}, "Ti": {"effective_coordination_number": 3.87, "oxygen_bond_angstrom": 1.819, "share_of_its_oxygens_on_Si": 0.29, "share_of_its_oxygens_on_Hf": 0.43}}, "Si_O_Si_bridges": 38, "oxygens_on_one_Si": 20, "O_O_bonds": 0}, "structure_from_the_learned_potentials": {"cell_angstrom": [10.5, 10.5, 28.0], "elements": "O O O O O O O O O Si O O Si Si O Si Si Si O O O O O O O Si O O O O O Si O O O O O O O O O O Si Si Si O Si O O O Si O O O Si Si O O Si Si Si O Si O Si Si O O Si O Si Si O Hf O O O O O O O Hf Hf O O O Hf Hf O Hf O O O Hf Hf O Hf O O O Hf O O O O O O Hf O O O O Hf O O Hf O Hf Hf O O O O Hf O Hf O O O O O Hf O Hf Hf O Hf Hf O Hf O Hf O O O Be Be O O O O Be O O O Be Be Ti Ti O O Be", "tags": "100100010010101110101101110110001101111000110010000000101110111110110000222121121221112121122211111112121211212221111122122112111222221221222122111111111111111111", "positions_angstrom": [[2.747, 0.761, 10.803], [7.977, 2.748, 6.958], [0.426, 9.484, 7.54], [9.664, 9.1, 9.76], [2.584, 2.646, 5.83], [4.185, 0.449, 6.292], [9.515, 9.741, 5.354], [1.448, 5.687, 9.871], [2.039, 4.202, 7.857], [7.746, 1.691, 8.153], [0.566, 0.933, 12.26], [6.371, 1.012, 7.697], [2.276, 1.728, 9.55], [0.568, 9.525, 5.914], [5.913, 7.097, 9.765], [5.43, 5.543, 9.652], [1.121, 5.154, 11.389], [9.56, 9.828, 8.328], [9.037, 1.958, 11.546], [1.297, 8.131, 5.416], [8.667, 6.392, 10.094], [3.089, 3.1, 10.017], [8.597, 4.931, 5.716], [6.166, 4.145, 14.07], [7.527, 2.373, 9.562], [1.602, 4.151, 15.718], [0.085, 3.268, 6.328], [4.56, 3.034, 17.958], [3.944, 2.816, 12.538], [8.351, 9.051, 7.572], [9.152, 0.88, 8.158], [5.559, 10.349, 6.95], [6.784, 0.867, 14.047], [5.075, 6.373, 14.79], [2.138, 6.81, 7.592], [3.792, 8.503, 10.288], [0.663, 1.878, 9.79], [6.516, 2.003, 11.858], [2.636, 5.007, 11.967], [9.245, 4.48, 8.3], [2.243, 1.184, 7.983], [7.773, 6.522, 7.668], [6.321, 5.36, 15.109], [2.043, 0.157, 12.153], [9.147, 3.828, 6.792], [1.614, 5.299, 5.534], [3.676, 3.882, 11.369], [8.038, 7.598, 5.331], [1.598, 0.23, 5.581], [6.657, 4.666, 8.927], [1.607, 3.85, 6.338], [4.051, 5.562, 8.85], [10.165, 6.702, 6.696], [6.602, 9.758, 5.81], [7.712, 2.789, 11.089], [1.216, 6.734, 6.257], [0.612, 5.181, 15.007], [2.7, 0.552, 13.642], [5.262, 8.656, 9.704], [2.69, 1.112, 6.413], [5.001, 1.928, 16.847], [10.371, 6.022, 11.896], [0.082, 2.172, 11.255], [6.245, 9.617, 10.626], [2.626, 1.422, 15.014], [8.066, 5.465, 8.848], [5.052, 4.683, 10.995], [8.046, 4.318, 11.388], [8.619, 6.443, 6.295], [5.19, 9.317, 8.181], [2.451, 5.576, 8.605], [8.099, 9.102, 5.961], [5.73, 3.849, 20.852], [4.26, 7.35, 22.239], [2.965, 2.103, 22.614], [1.677, 9.282, 18.878], [5.407, 9.099, 22.665], [2.154, 0.739, 16.401], [9.667, 0.418, 14.438], [8.26, 3.851, 20.662], [9.447, 8.98, 18.489], [6.847, 5.599, 21.143], [1.596, 2.102, 21.139], [1.28, 5.256, 19.099], [9.632, 6.538, 17.397], [4.414, 8.147, 18.35], [1.597, 9.101, 21.137], [9.299, 4.98, 15.827], [0.158, 2.099, 22.666], [5.808, 9.271, 17.327], [4.238, 1.851, 15.342], [2.966, 9.104, 22.612], [2.964, 5.606, 22.613], [4.26, 0.349, 22.242], [2.806, 4.148, 18.423], [7.254, 0.094, 16.89], [6.607, 3.876, 18.212], [1.776, 9.129, 11.97], [4.059, 5.72, 18.705], [7.036, 2.059, 19.031], [8.081, 7.397, 18.457], [3.01, 7.351, 20.655], [9.629, 0.817, 16.845], [5.405, 5.599, 22.665], [2.002, 2.218, 18.988], [8.214, 5.602, 22.618], [7.013, 5.675, 19.084], [8.194, 1.406, 15.472], [0.48, 3.852, 20.853], [4.568, 0.535, 17.617], [0.481, 7.352, 20.852], [0.158, 9.101, 22.665], [9.511, 7.351, 22.245], [0.401, 9.062, 15.969], [4.514, 8.655, 15.803], [8.54, 0.369, 18.532], [5.884, 5.04, 16.644], [2.613, 0.427, 18.358], [4.259, 3.849, 22.243], [8.26, 0.351, 20.66], [6.811, 7.609, 16.976], [8.216, 2.103, 22.62], [8.262, 7.35, 20.66], [5.548, 2.427, 13.601], [9.804, 1.916, 19.143], [6.848, 2.101, 21.145], [6.975, 9.178, 19.064], [6.453, 2.451, 16.406], [6.286, 8.874, 13.276], [3.01, 0.352, 20.656], [5.732, 0.351, 20.852], [9.513, 0.35, 22.243], [0.481, 0.351, 20.848], [1.595, 5.603, 21.139], [4.13, 6.692, 16.786], [5.407, 2.1, 22.669], [6.848, 9.101, 21.142], [10.132, 3.715, 18.798], [5.734, 7.35, 20.851], [9.51, 3.85, 22.246], [8.216, 9.104, 22.617], [0.623, 8.026, 17.494], [3.008, 3.851, 20.658], [0.157, 5.601, 22.667], [0.793, 3.703, 17.104], [9.373, 7.74, 10.136], [10.313, 10.414, 15.765], [3.012, 4.67, 16.382], [8.632, 9.908, 12.236], [2.276, 7.125, 16.88], [0.573, 3.627, 11.63], [9.732, 0.173, 12.957], [3.679, 7.825, 12.888], [8.555, 4.09, 17.616], [1.868, 2.832, 14.8], [3.048, 8.352, 11.584], [9.016, 5.484, 11.394], [6.941, 10.223, 12.247], [4.894, 8.082, 14.043], [7.819, 5.923, 14.956], [8.833, 3.222, 15.107], [4.05, 7.132, 19.423]]}, "structure_after_r2SCAN": {"cell_angstrom": [10.5, 10.5, 28.0], "elements": "O O O O O O O O O Si O O Si Si O Si Si Si O O O O O O O Si O O O O O Si O O O O O O O O O O Si Si Si O Si O O O Si O O O Si Si O O Si Si Si O Si O Si Si O O Si O Si Si O Hf O O O O O O O Hf Hf O O O Hf Hf O Hf O O O Hf Hf O Hf O O O Hf O O O O O O Hf O O O O Hf O O Hf O Hf Hf O O O O Hf O Hf O O O O O Hf O Hf Hf O Hf Hf O Hf O Hf O O O Be Be O O O O Be O O O Be Be Ti Ti O O Be", "tags": "100100010010101110101101110110001101111000110010000000101110111110110000222121121221112121122211111112121211212221111122122112111222221221222122111111111111111111", "positions_angstrom": [[2.793, 0.505, 10.678], [7.977, 2.748, 6.958], [0.426, 9.484, 7.54], [9.66, 9.104, 9.727], [2.584, 2.646, 5.83], [4.185, 0.449, 6.292], [9.515, 9.741, 5.354], [1.503, 5.539, 9.933], [2.039, 4.202, 7.857], [7.746, 1.691, 8.153], [0.604, 0.509, 12.2], [6.371, 1.012, 7.697], [2.262, 1.602, 9.549], [0.568, 9.525, 5.914], [5.914, 7.026, 9.753], [5.418, 5.473, 9.654], [1.116, 4.895, 11.412], [9.56, 9.828, 8.328], [9.016, 1.635, 11.566], [1.297, 8.131, 5.416], [8.626, 6.389, 10.161], [3.075, 2.955, 10.014], [8.597, 4.931, 5.716], [6.278, 3.074, 14.115], [7.62, 2.412, 9.537], [1.729, 3.327, 15.56], [0.085, 3.268, 6.328], [4.747, 2.155, 17.795], [3.905, 2.594, 12.46], [8.351, 9.051, 7.572], [9.152, 0.88, 8.158], [5.559, 10.349, 6.95], [6.814, 0.026, 13.654], [5.126, 5.384, 14.516], [2.138, 6.81, 7.592], [3.729, 8.317, 10.188], [0.658, 1.647, 9.843], [6.482, 1.932, 11.675], [2.619, 4.79, 12.03], [9.245, 4.48, 8.3], [2.243, 1.184, 7.983], [7.773, 6.522, 7.668], [6.41, 4.435, 14.941], [2.106, -0.206, 11.961], [9.147, 3.828, 6.792], [1.614, 5.299, 5.534], [3.669, 3.732, 11.355], [8.038, 7.598, 5.331], [1.598, 0.23, 5.581], [6.657, 4.666, 8.927], [1.607, 3.85, 6.338], [4.051, 5.562, 8.85], [10.165, 6.702, 6.696], [6.602, 9.758, 5.81], [7.791, 2.643, 11.102], [1.216, 6.734, 6.257], [0.746, 4.359, 14.853], [2.998, 0.036, 13.371], [5.206, 8.534, 9.648], [2.69, 1.112, 6.413], [5.204, 1.043, 16.695], [10.39, 5.735, 11.982], [0.08, 1.868, 11.331], [6.138, 9.398, 10.73], [2.804, 0.643, 14.886], [8.066, 5.465, 8.848], [5.013, 4.605, 10.991], [8.157, 4.15, 11.449], [8.619, 6.443, 6.295], [5.19, 9.317, 8.181], [2.451, 5.576, 8.605], [8.099, 9.102, 5.961], [5.957, 2.953, 20.642], [4.487, 6.454, 22.03], [3.192, 1.207, 22.405], [1.862, 8.372, 18.656], [5.634, 8.203, 22.455], [2.342, -0.167, 16.198], [9.673, -0.531, 14.145], [8.486, 2.955, 20.452], [9.615, 8.136, 18.251], [7.074, 4.703, 20.933], [1.823, 1.206, 20.93], [1.467, 4.375, 18.905], [9.815, 5.672, 17.196], [4.577, 7.251, 18.103], [1.824, 8.205, 20.927], [9.414, 4.132, 15.603], [0.385, 1.203, 22.456], [6.005, 8.349, 17.092], [4.396, 1.054, 15.236], [3.192, 8.208, 22.402], [3.19, 4.71, 22.404], [4.487, -0.547, 22.032], [2.962, 3.239, 18.222], [7.382, -0.795, 16.596], [6.775, 3.008, 18.029], [1.754, 8.765, 11.856], [4.193, 4.836, 18.486], [7.24, 1.174, 18.835], [8.281, 6.522, 18.25], [3.237, 6.455, 20.445], [9.706, -0.024, 16.545], [5.632, 4.703, 22.455], [2.216, 1.298, 18.786], [8.441, 4.706, 22.409], [7.223, 4.796, 18.886], [8.283, 0.571, 15.181], [0.707, 2.956, 20.643], [4.762, -0.36, 17.438], [0.708, 6.456, 20.642], [0.385, 8.205, 22.455], [9.738, 6.455, 22.035], [0.508, 8.195, 15.67], [4.763, 7.752, 15.526], [8.686, -0.487, 18.28], [6.004, 4.211, 16.5], [2.813, -0.485, 18.152], [4.486, 2.953, 22.033], [8.487, -0.545, 20.45], [7.063, 6.734, 16.75], [8.443, 1.207, 22.41], [8.488, 6.454, 20.451], [5.422, 1.634, 13.225], [9.99, 1.022, 18.885], [7.074, 1.205, 20.935], [7.149, 8.307, 18.843], [6.668, 1.572, 16.305], [6.634, 7.733, 13.071], [3.237, -0.544, 20.446], [5.959, -0.545, 20.643], [9.74, -0.546, 22.034], [0.708, -0.545, 20.639], [1.822, 4.707, 20.929], [4.237, 5.786, 16.555], [5.634, 1.204, 22.46], [7.075, 8.205, 20.932], [10.268, 2.844, 18.615], [5.961, 6.454, 20.642], [9.737, 2.954, 22.036], [8.443, 8.208, 22.408], [0.768, 7.209, 17.228], [3.234, 2.955, 20.448], [0.384, 4.705, 22.457], [0.978, 2.838, 16.956], [9.105, 7.923, 10.436], [10.326, 9.501, 15.496], [3.166, 3.809, 16.192], [8.877, 8.845, 11.943], [2.41, 6.282, 16.615], [0.619, 3.325, 11.685], [9.925, -0.722, 12.656], [3.784, 7.416, 12.719], [8.716, 3.229, 17.397], [1.964, 1.994, 14.676], [3.032, 7.988, 11.477], [9.029, 5.386, 11.394], [7.156, 9.26, 12.293], [5.084, 7.136, 13.803], [7.896, 5.017, 14.735], [9.038, 2.347, 14.91], [4.173, 6.24, 19.166]]}, "run_times": ["melt and quench of 2 cells with the learned potential PET-MAD, 64 runs (162 atoms): 3,351 to 7,059 s each on 4 vCPUs (AMD EPYC).", "r²SCAN relaxation, 128 runs (162 atoms): 124 to 1,234 s each on 16 vCPUs (AMD EPYC, Intel Xeon).", "HSE06 single point, 4 runs (162 atoms): 381 to 1,154 s each on 16 vCPUs (AMD EPYC, Intel Xeon)."]}